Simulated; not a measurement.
{"formula": "Nd2MgNi2", "space_group": "P4/mbm", "property": "orbital make-up of the electronic states", "method": {"name": "r²SCAN, with Löwdin's projections of the states", "program": "our DFT code", "known_error": "In our tests on 61 crystals, our DFT code and VASP agreed within 0.05 eV on a centre and 1 point on a share nine times in ten, but another choice of orbitals often changes a share by 10 to 60% of itself, and typically moves a centre by 0.1 eV, or by 0.3 for an early metal's d and 0.7 for a metal's p."}, "notes": ["Our DFT code projects the states on free atoms' orbitals, made orthogonal by Löwdin's method, and our own script averages over energy, so counts and shares are approximate.", "A shell's centre is the mean energy of the middle 80% of its filled states, over all its element's atoms, and its marks are the means around their 10% and 90% points. Its count includes its share of the bonds, so a formally empty shell has one too.", "Energies are from the Fermi level, and states are counted down to −12 eV, or −17 for Nd 5d. A shell may have gaps between its marks, so its centre is a mean and needn't be a level. Weight in a distant band can pull a mark far out, and the centre too.", "Densities of states are of both spins, and are converged to about 5%, except beside narrow peaks and in dips. Those at the Fermi level are averaged over about 0.1 eV, so beside a steep edge they take in its tail.", "The rest of the states lies in shells that aren't named, such as most elements' outer s, or in no orbital, as between the atoms. Most metals' empty p shells aren't projected on, so their neighbours' counts and shares take in part of that weight.", "The d shell of Nd is wide enough to take in part of the neighbours' states, so its weight in the filled states and at the Fermi level can be too high.", "The remaining notes are on the crystal's structure and ground state.", "A real form can lie above another if it is made at high pressure or temperature. DFT can also misrank two forms, as r²SCAN puts rutile above anatase, and hcp Co above bcc.", "Nd is calculated as trivalent, with its 4f electrons held in the core, so their moment and levels are left out. Its PAW file is pslibrary's, regenerated with an added f projector that was set by agreement with VASP."], "structure": {"cell": {"a": 7.506, "c": 3.849}, "sites": [["Nd", "4g", 0.1757, 0.6757, 0], ["Mg", "2b", 0, 0, 0.5], ["Ni", "4h", 0.3838, 0.8838, 0.5]], "relaxed_in": "r²SCAN", "starting_structure": "a calculated one from the Materials Project"}, "values": {"filled_shells": {"Nd 5d": {"electrons_per_atom": 2.5, "centre_eV": -1.94, "lower_mark_eV": -3.6, "upper_mark_eV": -0.3}, "Ni 3d": {"electrons_per_atom": 8.9, "centre_eV": -1.69, "lower_mark_eV": -2.4, "upper_mark_eV": -0.9}}, "states_at_the_fermi_level_per_eV_per_atom": 0.69, "mean_states_per_eV_per_atom_in_ranges_from_the_fermi_level": {"−1.5 to 0 eV": 1.29, "−0.3 to 0 eV": 0.67, "0 to 0.3 eV": 0.73, "0 to 1.5 eV": 0.8}, "shares_at_the_fermi_level_percent": {"Nd 5d": 54, "Ni 3d": 23, "the rest": 22}, "states_at_the_fermi_level_per_eV_per_atom_of_its_element": {"Nd 5d": 0.93, "Ni 3d": 0.4}}, "ground_state": {"method": "r²SCAN", "program": "our DFT code", "energy_above_hull_meV_per_atom": 13, "magnetic_order_without_4f_moments": "none"}, "notes_on_the_results": {"notes": ["Within 1.5 eV of the Fermi level the density of states, per eV and atom and averaged over about 0.1 eV, is highest (3.22) at −1.20 eV. It stays above half of that from −2.48 to −1.07 eV, which reaches beyond those 1.5 eV. Within 1.5 eV of the Fermi level it is lowest (0.56) at −0.45 eV.", "The remaining notes are on the crystal's structure and ground state.", "The crystal lies 13 meV per atom above another structure of this formula, one built by analogy with a form of Nd₂Ni₂Hg, in space group Cmmm."]}, "run_times": {"this_property": ["Our DFT code, r²SCAN single point with density of states (10 atoms, 225 k-points, 1,377-point k-mesh for the density of states): 21 s on 16 vCPUs (AMD EPYC)."]}}